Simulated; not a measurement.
{"material": "amorphous In₄₄Sn₂₈Al₂₁Ga₇ oxide", "family": "amorphous oxide semiconductors", "design": {"base": "In", "second": "Al", "second_percent": 21, "third": "Ga", "third_percent": 7, "fourth": "Sn", "fourth_percent": 28}, "nominal_atomic_percent": {"Al": 7.95, "Ga": 2.65, "In": 16.67, "O": 62.12, "Sn": 10.61}, "method": "One cell of this glass, which learned potentials quenched from the melt and DFT then relaxed. One cell's values scatter about the glass's. Springs kept the hot anions from pairing. So fast a quench leaves more disorder than a real glass has, and the composition may really crystallise or unmix. VASP then calculated the cells in r²SCAN+rVV10 at one k-point, without spin. A cell counts as relaxed if no force is over 0.15 eV/Å. A learned potential proposes how the ions follow a strain or a field, and directions in which it slides are pinned. That can leave one cell's modulus a fifth too high. The moduli are Voigt's averages, an upper bound. Neighbours are counted within 1.32 times the cation's usual distance to its three nearest anions, and their means are over the cations. The mean bond length averages each kind of bond's median. The formation energy is from the elements' crystals and molecules, whose runs had their own cutoff and k-meshes, with no correction. The electrons' responses are plain r²SCAN's. The spectrum is of independent electrons on a finer mesh, with the empty bands raised by HSE06's shift. Tauc's line is fitted where α is 30,000 to 200,000 per cm, and no gap is given where it ends well below the cells' lowest transitions. The index is at 633 nm, from ε∞ in a finite field, with that spectrum's dispersion.", "check_against_measurements": {"summary": "Against measurements on dense films and bulk glasses of oxides and oxynitrides, this method's mean error, and its root-mean-square error in a change, were: density 1% low and 5% (45 cases); Young's modulus 18% low and 21% (29 cases); index 1% high and 3% (34 cases); dielectric constant κ 3% low and 37% (76 cases); Tauc gap 13% low and 23% (31 cases, and 1 with no value). Over amorphous materials of all sorts, they were 1% high and 2% for 50 bond lengths, and 1% high and 13% for 53 coordination numbers. No formation energy or thermal conductivity was compared.", "properties": {"density": {"bar": "met", "least_change_taken_as_resolved": "12%"}, "Young's modulus": {"bar": "missed, with an error in a change of 21% (23% among films), against a bar of 11% and 64% for predicting no change", "least_change_taken_as_resolved": "26%"}, "refractive index": {"bar": "missed, with an error in a change of 4.1% among films, against a bar of 3.5% and 19% for predicting no change", "least_change_taken_as_resolved": "7%"}, "dielectric constant κ": {"bar": "missed, with an error in a change of 37% (45% among films), against a bar of 15% and 90% for predicting no change", "least_change_taken_as_resolved": "57%"}, "mean bond length": {"bar": "missed, with an error in a change of 2.7% among films, against a bar of 2% and 22% for predicting no change", "least_change_taken_as_resolved": "4%"}, "mean coordination number": {"bar": "missed, with an error in a change of 13% (15% among films), against a bar of 10% and 69% for predicting no change", "least_change_taken_as_resolved": "17%"}}}, "atoms_in_the_cell": {"Al": 8, "Ga": 3, "In": 17, "O": 62, "Sn": 10}, "density_g_per_cm3": 6.114, "youngs_modulus_gpa": 129.778, "mean_coordination": 5.658, "mean_bond_length_angstrom": 2.065, "formation_energy_ev_per_atom": -2.06, "bulk_modulus_gpa": 106.176, "shear_modulus_gpa": 50.058, "failures": [], "structure_from_the_learned_potential": {"cubic_cell_side_angstrom": 10.754, "positions_angstrom": {"Al": [[10.62, 4.714, 5.443], [7.026, 3.354, 2.209], [1.73, 2.997, 7.192], [4.104, 2.386, 2.557], [3.922, 7.539, 4.78], [9.438, 1.923, 4.052], [6.982, 7.084, 4.441], [4.481, 4.059, 4.773]], "Ga": [[9.5, 3.311, 0.217], [8.079, 0.227, 0.966], [1.666, 3.066, 3.454]], "In": [[4.726, 2.722, 7.579], [9.054, 2.801, 7.311], [8.886, 7.044, 6.803], [5.681, 6.311, 1.729], [8.309, 7.85, 9.889], [1.117, 8.025, 8.213], [2.185, 2.945, 10.715], [7.856, 10.347, 6.93], [3.059, 5.511, 7.536], [5.234, 9.757, 3.091], [3.115, 0.63, 4.795], [3.981, 9.891, 7.456], [10.41, 0.199, 9.712], [2.627, 10.008, 0.015], [10.743, 8.145, 0.913], [0.429, 7.953, 4.311], [6.749, 4.696, 9.617]], "O": [[3.967, 9.426, 4.921], [9.855, 6.092, 4.521], [3.346, 2.814, 4.203], [0.617, 6.416, 2.105], [5.805, 3.402, 5.764], [9.432, 5.006, 6.929], [6.361, 7.615, 0.108], [5.478, 7.736, 3.75], [9.892, 3.072, 5.327], [7.75, 2.362, 3.707], [5.021, 1.044, 3.528], [3.535, 8.59, 9.392], [2.573, 1.126, 2.743], [8.42, 8.757, 7.958], [4.964, 5.357, 8.455], [0.817, 9.168, 9.894], [9.432, 0.341, 5.086], [7.434, 6.139, 3.033], [9.181, 9.564, 0.128], [5.798, 8.949, 7.994], [0.188, 2.899, 8.196], [8.149, 8.263, 5.05], [8.865, 3.969, 1.874], [1.186, 4.664, 4.145], [2.798, 2.996, 8.697], [9.752, 8.384, 2.899], [9.208, 1.52, 10.743], [7.165, 9.807, 2.257], [1.093, 10.189, 4.347], [6.047, 2.77, 9.127], [7.388, 6.412, 8.614], [6.462, 4.576, 0.873], [1.924, 9.807, 7.347], [3.701, 6.576, 1.511], [9.213, 6.694, 0.648], [4.078, 2.237, 0.762], [1.615, 1.541, 6.119], [9.885, 0.414, 7.709], [8.767, 3.995, 9.359], [4.466, 9.878, 1.112], [4.604, 0.936, 6.421], [4.025, 5.672, 4.311], [2.318, 7.404, 4.064], [7.423, 1.614, 6.861], [4.272, 0.297, 9.397], [6.88, 10.458, 4.985], [6.791, 10.589, 10.244], [3.944, 7.256, 6.597], [1.123, 4.738, 6.791], [2.522, 3.835, 1.948], [0.395, 4.114, 10.6], [0.163, 2.152, 3.076], [9.418, 0.366, 2.496], [1.474, 9.356, 1.722], [10.716, 8.402, 6.318], [5.417, 3.597, 3.064], [3.395, 3.817, 6.409], [6.895, 1.834, 1.224], [1.733, 6.151, 8.931], [10.054, 6.914, 8.735], [6.777, 6.349, 5.994], [1.27, 0.969, 0.264]], "Sn": [[2.449, 5.784, 2.804], [9.386, 5.893, 2.488], [8.486, 9.752, 3.745], [6.351, 1.648, 5.015], [5.566, 1.44, 10.514], [5.325, 9.143, 10.154], [0.772, 0.324, 2.396], [0.403, 10.611, 6.227], [10.703, 4.971, 8.708], [5.758, 6.962, 7.56]]}}, "structure_relaxed_by_dft": {"cubic_cell_side_angstrom": 10.736, "positions_angstrom": {"Al": [[10.592, 4.71, 5.44], [7.013, 3.343, 2.211], [1.732, 3.002, 7.172], [4.086, 2.388, 2.548], [3.909, 7.526, 4.785], [9.424, 1.917, 4.033], [6.948, 7.068, 4.433], [4.473, 4.058, 4.769]], "Ga": [[9.485, 3.303, 0.239], [8.073, 0.221, 0.966], [1.655, 3.066, 3.472]], "In": [[4.723, 2.71, 7.568], [9.044, 2.763, 7.304], [8.882, 7.033, 6.786], [5.672, 6.29, 1.717], [8.304, 7.836, 9.872], [1.126, 8.003, 8.205], [2.192, 2.949, 10.699], [7.728, 10.309, 6.991], [3.055, 5.49, 7.554], [5.22, 9.747, 3.075], [3.102, 0.629, 4.788], [3.962, 9.853, 7.39], [10.397, 0.196, 9.683], [2.633, 10.007, 10.73], [10.736, 8.127, 0.904], [0.439, 7.956, 4.302], [6.751, 4.692, 9.594]], "O": [[3.945, 9.41, 4.991], [9.83, 6.086, 4.521], [3.343, 2.8, 4.206], [0.619, 6.395, 2.082], [5.8, 3.402, 5.755], [9.408, 4.991, 6.921], [6.345, 7.588, 0.088], [5.449, 7.745, 3.749], [9.881, 3.058, 5.316], [7.733, 2.35, 3.7], [5.016, 1.04, 3.512], [3.554, 8.564, 9.33], [2.579, 1.112, 2.728], [8.46, 8.755, 7.957], [4.964, 5.339, 8.449], [0.836, 9.151, 9.883], [9.418, 0.351, 5.071], [7.41, 6.138, 3.023], [9.179, 9.544, 0.129], [5.821, 8.963, 7.924], [0.199, 2.893, 8.184], [8.125, 8.232, 5.044], [8.851, 3.959, 1.903], [1.18, 4.677, 4.147], [2.799, 3.031, 8.682], [9.732, 8.365, 2.891], [9.196, 1.513, 10.719], [7.153, 9.775, 2.253], [1.088, 10.177, 4.34], [6.044, 2.77, 9.114], [7.384, 6.411, 8.58], [6.46, 4.556, 0.868], [1.893, 9.825, 7.372], [3.695, 6.536, 1.471], [9.19, 6.671, 0.644], [4.076, 2.23, 0.757], [1.6, 1.547, 6.104], [9.843, 0.436, 7.696], [8.758, 3.991, 9.356], [4.468, 9.857, 1.091], [4.601, 0.939, 6.409], [4.023, 5.672, 4.299], [2.329, 7.419, 4.02], [7.384, 1.604, 6.869], [4.257, 0.31, 9.362], [6.859, 10.427, 4.987], [6.793, 10.569, 10.19], [3.923, 7.243, 6.601], [1.119, 4.747, 6.786], [2.535, 3.82, 1.961], [0.403, 4.104, 10.603], [0.161, 2.154, 3.049], [9.4, 0.369, 2.496], [1.491, 9.339, 1.717], [10.716, 8.379, 6.31], [5.406, 3.595, 3.06], [3.391, 3.819, 6.393], [6.884, 1.819, 1.226], [1.739, 6.139, 8.951], [10.048, 6.901, 8.735], [6.726, 6.321, 5.975], [1.271, 0.976, 0.256]], "Sn": [[2.444, 5.776, 2.787], [9.366, 5.894, 2.49], [8.471, 9.737, 3.753], [6.338, 1.642, 5.008], [5.562, 1.436, 10.49], [5.33, 9.131, 10.114], [0.774, 0.321, 2.38], [0.379, 10.597, 6.225], [10.678, 4.96, 8.713], [5.744, 6.95, 7.551]]}}, "run_times": ["melt and quench on the learned potential PET-MAD-S 1.6 (with VASP's single points, to correct its pressure), 6 runs (98 to 103 atoms): 2,833 to 17,776 s each on 16 vCPUs (AMD EPYC, Intel Xeon).", "r²SCAN+rVV10 relaxation in VASP, 6 runs (98 to 103 atoms): 1,602 to 5,986 s each on 16 vCPUs (AMD EPYC).", "r²SCAN response to a field in VASP, 4 runs (98 to 103 atoms): 1,768 to 3,713 s each on 16 vCPUs (AMD EPYC).", "r²SCAN+rVV10 force constants in VASP, 4 runs (98 to 103 atoms): 1,712 to 2,701 s each on 16 vCPUs (AMD EPYC).", "r²SCAN+rVV10 elastic constants in VASP, 6 runs (98 to 103 atoms): 2,048 to 5,967 s each on 16 vCPUs (AMD EPYC).", "HSE06 levels in VASP, 4 runs (98 to 103 atoms): 210 to 603 s each on 16 vCPUs (AMD EPYC).", "r²SCAN optical spectrum in VASP, 4 runs (98 to 103 atoms): 1,154 to 2,001 s each on 16 vCPUs (AMD EPYC, Intel Xeon)."]}